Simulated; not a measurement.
{"formula": "La3AgIn3", "space_group": "C2/m", "property": "relaxed structure and formation energy", "method": {"name": "r²SCAN", "program": "dft", "known_error": "On alloys and other crystals with few anions or none in our tests, it missed measured formation enthalpies by 0.05 eV per atom and volumes by 1.5% on average. Its competing phases and elements may have used any of our builds. Put on one zero, their energies agreed within 0.13 meV per atom in nine of ten, but about one magnetic run in fifty ended in another state."}, "notes": ["A learned potential took the relaxation's first steps, and DFT finished it. No distortion of lower symmetry was looked for, except any that an order of spins or orbitals brings, so the crystal may be unstable against one.", "The hull is built from a list of measured and predicted phases of these elements, in the same method. Most of those were relaxed by a learned potential and then loosely by DFT, which in a few left the potential's cell as it was.", "In our tests the cohesive energies of 22 transition metals missed by 0.4 eV per atom on average, and a compound carries its elements' errors in proportion.", "The states at the Fermi level are averaged over about 0.1 eV.", "A label such as La1 counts that element's sites, in the structure's order.", "The formation energy is relative to double hcp La, fcc Ag and tetragonal In.", "Our list of phases has no other structure of this formula, so none was compared."], "structure": {"cell": {"a": 11.621, "b": 4.868, "c": 15.997, "beta": 110.11}, "sites": [["La", "4i", 0.0479, 0, 0.3864], ["La", "4i", 0.0988, 0, 0.9217], ["La", "4i", 0.2386, 0, 0.2301], ["Ag", "4i", 0.252, 0, 0.6078], ["In", "4i", 0.368, 0, 0.4548], ["In", "4i", 0.3863, 0, 0.9234], ["In", "4i", 0.47, 0, 0.767]], "relaxed_in": "r²SCAN", "before_relaxation": {"source": "a calculated one from the Alexandria database", "space_group": "C2/m", "cell": {"a": 11.605, "b": 4.869, "c": 15.996, "beta": 109.89}, "sites": [["La", "4i", 0.0439, 0, 0.3853], ["La", "4i", 0.1007, 0, 0.9225], ["La", "4i", 0.2368, 0, 0.2302], ["Ag", "4i", 0.2551, 0, 0.6084], ["In", "4i", 0.3668, 0, 0.4554], ["In", "4i", 0.3859, 0, 0.9231], ["In", "4i", 0.4738, 0, 0.7672]]}}, "values": {"formation_energy_eV_per_atom": -0.578, "energy_above_hull_meV_per_atom": 33, "cohesive_energy_eV_per_atom": 3.7, "band_gap_eV": 0.0, "states_at_fermi_level_per_eV_per_atom": 0.61, "unenhanced_sommerfeld_coefficient_mJ_per_K2_per_mol_of_atoms": 1.44, "density_g_per_cm3": 6.79, "volume_Å3_per_atom": 30.35, "magnetic_order": "none", "dimensions_of_bonding": 3, "is_polar": false, "nearest_neighbours_Å": {"Ag–In": 2.81, "In–In": 2.91, "La–In": 3.33, "La–Ag": 3.34}, "neighbours": {"La1": "4 Ag (2 at 3.34 and 2 at 3.52 Å), 7 In (4 at 3.41, 1 at 3.50 and 2 at 3.61 Å) and 1 La at 3.87 Å", "La2": "7 In (1 at 3.33, 4 at 3.43 and 2 at 3.47 Å) and 2 La at 3.84 and 3.94 Å", "La3": "6 In at 3.37 to 3.45 Å, 2 Ag at 3.53 Å and 2 La at 3.84 and 3.87 Å", "Ag": "4 In (2 at 2.81, 1 at 2.91 and 1 at 3.17 Å) and 6 La (2 at 3.34, 2 at 3.52 and 2 at 3.53 Å)", "In1": "3 Ag (2 at 2.81 and 1 at 3.17 Å), 1 In at 2.91 Å and 6 La at 3.39 to 3.61 Å", "In2": "2 In at 2.92 and 2.98 Å (104° apart) and 7 La at 3.33 to 3.47 Å", "In3": "1 Ag at 2.91 Å, 1 In at 2.98 Å (Ag–In–In 107°) and 7 La at 3.37 to 3.45 Å"}, "lowest_mixture_of_other_formulas": [{"formula": "LaIn", "space_group": "I4/mmm", "share_of_atoms": 0.571, "formation_energy_eV_per_atom": -0.66, "structure_is_from": "our own calculations"}, {"formula": "LaAgIn", "space_group": "Imm2", "share_of_atoms": 0.429, "formation_energy_eV_per_atom": -0.546, "structure_is_from": "Alexandria"}], "energy_above_that_mixture_meV_per_atom": 33}, "notes_on_the_results": {"notes": ["No lower state came from starting with parallel or opposed spins."]}, "run_times": {"relaxation_and_ground_state": ["The learned potential PET-MAD, first guess at the structure, which DFT may not use (14 atoms): 12 s on 4 vCPUs (AMD EPYC).", "r²SCAN single point (14 atoms, 25 k-points, spin-polarised): 46 s on 4 vCPUs (AMD EPYC).", "r²SCAN single point, 12 runs: from 10 s (14 atoms, 98 k-points, light settings) to 55 s (28 atoms, 60 k-points, spin-polarised, light settings) on 16 vCPUs (AMD EPYC), summing to 4.8 min.", "r²SCAN relaxation (14 atoms, 120 k-points, 6 steps): 30 s on 16 vCPUs (AMD EPYC).", "r²SCAN single point with band energies (14 atoms, 120 k-points, bands at 168 k-points): 35 s on 16 vCPUs (AMD EPYC).", "Together these used 98 vCPU-minutes."]}}